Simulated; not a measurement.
{"formula": "Ag2HgGeSe4", "space_group": "I-42m", "property": "orbital make-up of the electronic states", "method": {"name": "r²SCAN+rVV10, with Löwdin's projections of the states", "program": "our DFT code", "known_error": "In our tests on 61 crystals, our DFT code and VASP agreed within 0.05 eV on a centre and 1 point on a share nine times in ten, but another choice of orbitals often changes a share by 10 to 60% of itself, and typically moves a centre by 0.1 eV, or by 0.3 for an early metal's d and 0.7 for a metal's p."}, "notes": ["Our DFT code projects the states on free atoms' orbitals, made orthogonal by Löwdin's method, and our own script averages over energy, so counts and shares are approximate.", "A shell's centre is the mean energy of the middle 80% of its filled states, over all its element's atoms, and its marks are the means around their 10% and 90% points. Its count includes its share of the bonds, so a formally empty shell has one too.", "Energies are from the Fermi level, and states are counted down to −12 eV, or −17 for Hg 5d, Ge 4s, Ge 4p and Se 4p. A shell may have gaps between its marks, so its centre is a mean and needn't be a level. Weight in a distant band can pull a mark far out, and the centre too.", "Densities of states are of both spins, and are converged to about 5%, except beside narrow peaks and in dips. Those at the Fermi level are averaged over about 0.1 eV, so beside a steep edge they take in its tail.", "The rest of the states lies in shells that aren't named, such as most elements' outer s, or in no orbital, as between the atoms. Most metals' empty p shells aren't projected on, so their neighbours' counts and shares take in part of that weight.", "These states are calculated without spin–orbit coupling, which would split Hg 5d and Se 4p.", "The remaining notes are on the crystal's structure and ground state.", "r²SCAN+rVV10 puts Cu's and Ag's filled d levels too high, so such a compound's gap is typically 0.6 to 1.1 eV too narrow, and can close."], "structure": {"cell": {"a": 5.889, "c": 12.052}, "sites": [["Ag", "4d", 0, 0.5, 0.25], ["Hg", "2a", 0, 0, 0], ["Ge", "2b", 0, 0, 0.5], ["Se", "8i", 0.2273, 0.2273, 0.38]], "relaxed_in": "r²SCAN+rVV10", "starting_structure": "a calculated one, made by putting other elements into a structure from the Materials Project or the Crystallography Open Database and relaxing it with the learned potential PET-OMat"}, "values": {"filled_shells": {"Ag 4d": {"electrons_per_atom": 9.8, "centre_eV": -3.49, "lower_mark_eV": -4.5, "upper_mark_eV": -1.6}, "Hg 5d": {"electrons_per_atom": 10.0, "centre_eV": -6.92, "lower_mark_eV": -7.1, "upper_mark_eV": -5.9}, "Ge 4s": {"electrons_per_atom": 1.3, "centre_eV": -10.05, "lower_mark_eV": -14.4, "upper_mark_eV": -6.3}, "Ge 4p": {"electrons_per_atom": 2.2, "centre_eV": null, "lower_mark_eV": null, "upper_mark_eV": -2.3}, "Se 4p": {"electrons_per_atom": 4.7, "centre_eV": -3.02, "lower_mark_eV": -6.0, "upper_mark_eV": -0.7}}, "states_at_the_fermi_level_per_eV_per_atom": 0.003, "mean_states_per_eV_per_atom_in_ranges_from_the_fermi_level": {"−1.5 to 0 eV": 0.58, "−0.3 to 0 eV": 0.26, "0 to 0.3 eV": 0.001, "0 to 1.5 eV": 0.087}, "shares_at_the_fermi_level_percent": {"Se 4p": 73, "Ag 4d": 23, "Hg 5d": 1, "the rest": 3}, "states_at_the_fermi_level_per_eV_per_atom_of_its_element": {"Ag 4d": 0.003, "Hg 5d": 0.0, "Ge 4s": 0.0, "Ge 4p": 0.0, "Se 4p": 0.005}}, "ground_state": {"method": "r²SCAN+rVV10", "program": "our DFT code", "energy_above_hull_meV_per_atom": 23, "magnetic_order": "none"}, "notes_on_the_results": {"notes": ["Part of Ge 4p lies far down, among the s bands, which pull its lower mark down to −13.4 eV, and can pull its centre too, which comes out at −6.03 eV, so neither is given as a value.", "Within 1.5 eV of the Fermi level the density of states, per eV and atom and averaged over about 0.1 eV, is highest (0.74) at −1.40 eV. Unaveraged, it is under 0.002, as in a gap or a very light band, from about +0.01 to +0.31 eV."]}, "run_times": {"this_property": ["Our DFT code, r²SCAN+rVV10 single point with density of states (8 atoms, 7×7×7 k-mesh, 13×13×13 k-mesh for the density of states): 29 s on 16 vCPUs (AMD EPYC)."]}}